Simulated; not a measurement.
{"material": "amorphous Ta₆₀Hf₄₀ oxide", "nominal_atomic_percent": {"Hf": 12.12, "O": 69.7, "Ta": 18.18}, "how_its_cells_were_made": "The learned potential PET-MAD-S 1.6 cooled 6 melts of about 99 atoms (starting temperature 4300 to 4500 K) at 95 to 99 K/ps, with its pressure corrected to DFT's, to 45% of their starting temperature, and then to 300 K in a few ps. VASP, in r²SCAN+rVV10 without spin, then relaxed each glass's atoms and volume at 0 K. Springs kept the hot anions from pairing. So fast a quench leaves more disorder than a real glass has, and the composition may really crystallise or unmix.", "cell": "Number 2 of 6. One cell's values scatter about the glass's.", "atoms_in_the_cell": {"Hf": 12, "O": 69, "Ta": 18}, "structure": {"method": "A learned potential's quench, last relaxed in r²SCAN+rVV10 by our DFT code.", "cubic_cell_side_angstrom": 10.681, "positions_angstrom": {"Hf": [[1.56, 2.81, 3.47], [5.01, 9.86, 8.23], [9.16, 6.38, 7.62], [10.22, 5.86, 0.16], [10.66, 9.67, 10.53], [4.73, 8.21, 0.89], [3.72, 1.54, 5.93], [2.24, 10.47, 2.72], [1.03, 4.38, 8.21], [6.13, 3.6, 6.28], [2.91, 5.3, 5.74], [9.93, 0.39, 4.09]], "O": [[5.88, 1.87, 5.24], [6.1, 4.82, 1.85], [3.91, 7.17, 6.0], [7.59, 8.79, 1.79], [9.98, 1.64, 0.42], [2.56, 1.56, 1.27], [1.01, 0.65, 9.66], [0.91, 9.69, 4.34], [1.53, 4.71, 4.28], [8.39, 5.51, 9.43], [9.29, 9.0, 3.75], [9.52, 7.82, 0.14], [3.9, 10.06, 1.4], [3.97, 5.78, 3.86], [9.84, 0.22, 6.3], [4.79, 5.1, 6.92], [8.33, 8.11, 8.41], [3.13, 7.48, 2.24], [2.83, 1.36, 4.09], [1.85, 6.2, 7.19], [3.27, 8.74, 8.06], [3.04, 4.2, 2.25], [0.67, 3.49, 1.8], [0.1, 6.22, 8.9], [4.64, 10.61, 6.5], [9.11, 4.27, 4.42], [8.67, 5.15, 1.34], [5.77, 7.94, 8.02], [4.21, 0.51, 9.54], [5.61, 4.74, 9.35], [1.23, 8.37, 9.74], [0.09, 6.67, 3.01], [2.83, 5.24, 9.17], [7.89, 6.65, 3.56], [8.54, 10.34, 10.56], [4.82, 2.59, 7.54], [7.73, 2.82, 2.44], [6.59, 6.89, 0.23], [3.73, 7.27, 10.23], [8.54, 0.58, 2.54], [0.57, 1.1, 2.82], [0.94, 9.57, 1.52], [10.16, 9.87, 8.4], [7.89, 3.07, 6.95], [5.94, 7.75, 5.0], [4.02, 3.53, 4.9], [3.52, 9.54, 4.04], [2.1, 0.71, 6.85], [0.24, 2.26, 4.97], [2.53, 3.65, 6.99], [5.9, 9.26, 10.25], [2.22, 2.84, 9.38], [7.57, 3.07, 10.58], [0.12, 3.98, 10.05], [8.4, 1.71, 4.78], [4.46, 2.93, 10.59], [5.53, 7.92, 2.76], [10.15, 4.75, 6.8], [6.3, 0.87, 0.95], [1.36, 6.0, 0.91], [10.58, 2.49, 7.66], [5.13, 2.22, 2.73], [7.37, 5.79, 6.7], [2.01, 7.23, 4.45], [6.39, 4.38, 4.33], [7.05, 10.56, 7.97], [10.06, 7.54, 6.11], [7.8, 9.06, 5.67], [6.46, 10.3, 3.7]], "Ta": [[7.3, 8.53, 3.74], [8.13, 1.49, 0.85], [1.0, 2.45, 0.25], [7.9, 4.84, 3.09], [2.43, 7.31, 8.85], [6.83, 1.44, 3.64], [4.44, 1.13, 0.56], [0.53, 0.72, 7.77], [8.47, 9.69, 7.27], [6.99, 4.94, 10.57], [1.96, 5.99, 2.69], [4.07, 7.82, 4.12], [5.75, 6.8, 6.66], [7.69, 8.55, 10.67], [4.74, 4.05, 3.08], [9.48, 3.12, 5.94], [0.14, 7.94, 4.44], [3.94, 3.72, 8.9]]}}, "density": {"method": "The volume that VASP's r²SCAN+rVV10 gave after the learned potential's quench.", "known_error": "It was 4% from the measured density (root mean square) in 45 oxide glasses and dense films.", "g_per_cm3": 8.86}, "thermal_conductivity": {"method": "Calculated by the harmonic theory of Allen and Feldman, in r²SCAN+rVV10 without spin, by our plane-wave PAW DFT code. That relaxed the cell's atoms again at its volume, to 0.003 eV/Å, and found its force constants by perturbation theory, at 500 eV and Γ. They were interpolated to 4×4×4 wavevectors, with the long-ranged forces of the Born charges. A mode's diffusivity sums its couplings to the others by the heat flux, and we gave that sum's delta function a Gaussian's standard deviation of 1.2 meV, which is four spacings of the lower half of the modes. The modes have Bose–Einstein statistics, and the structure is frozen at every temperature. Anharmonicity, the long free paths of sound waves, any electrons' heat and a film's interfaces are left out.", "known_error": "It usually reads low, and it failed its check on films. For about 55 bulk oxide glasses at room temperature, it gave a median 0.8 of the measured value, and 0.65 to 1.1 for eight in ten. About a quarter of those were measured as diffusivities, which we multiplied by our own heat capacities. For 19 oxide and nitride films the median was 0.8 too, but that range was 0.5 to 1.6, and it predicted the changes between one laboratory's films no better than assuming none. In–Zn and In–Ga–Zn oxides read 0.45 to 0.75, and no oxide of Hf or Zr could be checked. Other temperatures are nearly unchecked, and the cold values can be much lower still, as Si₃N₄'s was at 100 K.", "cautions": ["Some of these results are doubtful; see the notes after them."], "at_300_k_w_per_m_k": 0.817, "along_x_y_and_z_at_300_k_w_per_m_k": [0.855, 0.803, 0.793], "by_temperature_w_per_m_k": {"100 K": 0.403, "150 K": 0.553, "200 K": 0.668, "250 K": 0.754, "300 K": 0.817, "400 K": 0.899, "500 K": 0.946, "600 K": 0.975}, "notes_on_the_results": {"cautions": ["In this cell, some interpolated modes away from Γ are imaginary, and are left out."]}}, "dielectric_response": {"method": "Perturbation theory in r²SCAN+rVV10 by our DFT code, on a shifted 2×2×2 mesh, with the ions' part from the harmonic modes at Γ. One soft mode can dominate that part in a cell.", "known_error": "These weren't themselves checked against measurements. In 356 oxide cells both constants were a median 2% above those of a method in VASP, whose static constant erred by about 25% against measured oxides. That one was 1.6 to 1.8 times too high for five of nine films with much La or Zr, and only 0.4 to 0.6 of the four highest measured constants, those of Nb₂O₅, SrTa₂O₆, LaLuO₃ and a bismuth borate.", "electronic_dielectric_constant": 4.65, "static_dielectric_constant": 29.3, "mean_born_charges_e": {"Hf": 5.36, "O": -2.55, "Ta": 6.19}}, "run_times": ["r²SCAN+rVV10 relaxation, perturbation theory with a field and Allen–Feldman sums in our DFT code (99 atoms): 645 s on 16 vCPUs (AMD EPYC)."]}